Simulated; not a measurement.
{"formula": "SrZnMnF6", "space_group": "P312", "property": "magnetic ground state among collinear orders", "method": {"name": "r²SCAN+U (U = 1.7 eV on Mn)", "program": "dft", "known_error": "On oxides and halides with a U in our tests, it told rightly whether a magnet has a net moment or is an antiferromagnet in 158 of 184, missed measured ordered moments by 0.3 μB on average, and gave an order to 10 of 11 that really have none. Its competing phases and elements may have used one too. Put on one zero, their energies agreed within 0.13 meV per atom in nine of ten, but about one magnetic run in fifty ended in another state."}, "notes": ["The moments are spins alone, and a site's is that within a sphere whose radius is about 0.4 of its atom's shortest bond.", "In our tests on five chlorides and bromides, the gap in r²SCAN with a U was up to 1.5 eV too narrow. We have tested no fluoride, whose gap may be several eV too narrow."], "caution": "Some of these results are doubtful; see the notes after them.", "structure": {"cell": {"a": 5.428, "c": 5.188}, "sites": [["Sr", "1a", 0, 0, 0], ["Zn", "1d", "1/3", "2/3", 0.5], ["Mn", "1f", "2/3", "1/3", 0.5], ["F", "6l", 0.0114, 0.3654, 0.283]], "relaxed_in": "r²SCAN+U (U = 1.7 eV on Mn)", "starting_structure": "a calculated one from the Alexandria database"}, "values": {"magnetic_order": "ferromagnetic", "kind_of_order_is_decided_in_this_method": false, "net_moment_μB_per_formula_unit": 5.0, "magnetisation_T": 0.44, "site_moments_μB": {"Mn": 4.27}, "list_of_orders": [{"order": "spins opposed in all of the Mn–Mn pairs at 5.19 Å and none at 5.43 Å", "energy_meV_per_magnetic_atom": 0.0}, {"order": "parallel spins", "energy_meV_per_magnetic_atom": 0}, {"order": "spins opposed in all of the Mn–Mn pairs at 5.19 Å and 2/3 at 5.43 Å", "energy_meV_per_magnetic_atom": 0.1}, {"order": "spins opposed in none of the Mn–Mn pairs at 5.19 Å and 2/3 at 5.43 Å", "energy_meV_per_magnetic_atom": 0.1}]}, "ground_state": {"method": "r²SCAN+U", "program": "dft", "energy_above_hull_meV_per_atom": 27}, "notes_on_the_results": {"notes": ["By their coarse meshes of k-points, the list's energies can be several meV off.", "The lowest orders that were compared lie within 1 meV per magnetic atom of each other, so in this method the crystal would order only below about 10 K, if at all, unless other pairs of spins couple more strongly.", "The magnetic order is undecided, since the lowest states are too close to rank with confidence. One of them has opposed spins and no net moment, and the values are for another.", "This is the lowest state found from four collinear starts. The list's distances and energies, per Mn, are from rougher runs with fewer k-points, on the structure relaxed from parallel spins. With the full k-points, and relaxed only where that promised a gain, the best other state lies within 0.1 meV per Mn of it. The gap depends on the order: in r²SCAN+U and on the same k-points, another state, with opposed spins and no net moment, has a gap that is 0.17 eV wider."]}}